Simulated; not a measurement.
{"formula": "UO3", "space_group": "P2_1", "property": "relaxed structure and ground state", "method": {"name": "RPBE", "program": "dft", "in_general": "The crystal is relaxed with density functional theory in a plane-wave PAW code, using RPBE, a GGA functional, with spin. DFT starts from a learned potential's guess (PET-MAD or PET-OMat) where that lies near the starting structure, and from the starting structure too where the guess goes far. A few collinear magnetic orders are tried wherever a moment survives, and the relaxation keeps the starting symmetry unless such an order lowers it. All this is at 0 K, for perfectly ordered crystals, without zero-point energy, spin–orbit coupling, a Hubbard U or long-range dispersion forces."}, "notes": ["Uranium has no stable isotope, so this crystal is radioactive."], "values": {"volume_Å3_per_atom": 17.93, "density_g_per_cm3": 6.62, "formation_energy_eV_per_atom": -2.869, "band_gap_eV": 1.6, "least_direct_gap_eV": 1.61, "magnetic_order": "none"}, "structure": {"cell": {"a": 4.37, "b": 14.65, "c": 11.262, "beta": 84.12}, "sites": [["U", "2a", -0.0454, 0, -0.0354], ["U", "2a", 0.1767, 0.2175, 0.328], ["U", "2a", 0.2318, 0.2578, 0.8233], ["U", "2a", 0.3323, 0.5166, 0.6775], ["U", "2a", 0.5197, 0.991, 0.7009], ["O", "2a", 0.038, 0.3808, 0.9774], ["O", "2a", 0.0007, 0.1245, 0.927], ["O", "2a", -0.0071, 0.4802, 0.2425], ["O", "2a", 0.2028, 0.218, 0.1691], ["O", "2a", 0.171, 0.0527, 0.3272], ["O", "2a", 0.0707, 0.7542, 0.2712], ["O", "2a", 0.1323, 0.2282, 0.4864], ["O", "2a", 0.3887, 0.4986, 0.4981], ["O", "2a", 0.3753, 0.3828, 0.7191], ["O", "2a", 0.3328, 0.6604, 0.6626], ["O", "2a", 0.4699, 0.1179, 0.7134], ["O", "2a", 0.5383, 0.8621, 0.6844], ["O", "2a", 0.2523, 0.5363, 0.8559], ["O", "2a", 0.4807, 0.7572, 0.0755], ["O", "2a", 0.4773, 0.9882, 0.9023]], "relaxed_in": "RPBE", "starting_structure": "a calculated one from the Materials Project", "before_relaxation": {"space_group": "P2_1", "cell": {"a": 4.075, "b": 14.51, "c": 10.486, "beta": 97.48}, "sites": [["U", "2a", 0.0026, 0, 0.0014], ["U", "2a", 0.1602, 0.2358, 0.343], ["U", "2a", 0.2017, 0.252, 0.8015], ["U", "2a", 0.3447, 0.516, 0.6656], ["U", "2a", 0.3854, 0.9759, 0.6992], ["O", "2a", 0.0043, 0.3843, 0.9243], ["O", "2a", 0.0177, 0.1187, 0.939], ["O", "2a", 0.0927, 0.455, 0.2278], ["O", "2a", 0.0971, 0.2404, 0.1706], ["O", "2a", 0.1527, 0.0534, 0.3279], ["O", "2a", 0.1982, 0.7441, 0.2976], ["O", "2a", 0.2248, 0.2359, 0.516], ["O", "2a", 0.2964, 0.496, 0.472], ["O", "2a", 0.3094, 0.3791, 0.7009], ["O", "2a", 0.3385, 0.6628, 0.6505], ["O", "2a", 0.3519, 0.1046, 0.7177], ["O", "2a", 0.3561, 0.8448, 0.6577], ["O", "2a", 0.4229, 0.5304, 0.8604], ["O", "2a", 0.4525, 0.7546, 0.0733], ["O", "2a", 0.4613, 0.9755, 0.9102]]}}, "notes_on_the_results": {"notes": ["Relaxed UO₃: space group P2_1, 40 atoms in the primitive cell, 17.93 Å³ per atom, 6.62 g/cm³", "Neighbours: U1 and U5 have 6 O (2 at 1.87 to 1.90 and 4 at 2.19 to 2.34 Å, the nearest two 169 to 175° apart). U2 has 6 O (2 at 1.78 and 4 at 2.31 to 2.45 Å, the nearest two 174° apart). U3 has 6 O (2 at 1.78 and 4 at 2.23 to 2.58 Å, the nearest two 176° apart) [2 more O at 3.12 to 3.20 Å]. U4 has 6 O at 2.03 to 2.27 Å [UO₆ octahedron, uneven bonds, angles 76 to 110°]. O1, O2, O11 and O12 have 2 U (1 at 1.87 to 1.90 and 1 at 2.44 to 2.58 Å) (150 to 156° apart). O3, O5 and O15 have 3 U at 2.23 to 2.41 Å. O4, O6, O7 and O14 have 1 U at 1.78 Å. O8, O9 and O13 have 2 U at 2.03 to 2.24 Å (153 to 174° apart). O10 has 3 U (1 at 2.11, 1 at 2.31 and 1 at 2.37 Å). The shortest U–U distance is 3.64 Å.", "The strongest bonds, judged by their lengths, form a three-dimensional network, which would be layers without the U–O bonds of 2.44 Å or more.", "DFT ends in this structure both from the starting structure and from a learned potential's guess.", "Formation energy: −2.869 eV per atom, from α-U (space group Cmcm) and O₂ molecules.", "Magnetism: no moments survive from a start with parallel spins.", "Band gap (RPBE): 1.60 eV, indirect, from Γ to the zone-boundary point k = (0, 0, 0.5). At their nearest, the two edges' k-points lie 0.28 Å⁻¹ apart. The least direct gap is 1.61 eV, at the zone-boundary point k = (0, 0, 0.5). Spin–orbit coupling, which is left out, may narrow this gap, as it does those of UO₃'s forms by 0.4 to 1.0 eV (Wei et al., 2025). Here k is in the reciprocal axes of the conventional cell."]}, "run_times": {"this_calculation": ["The learned potential PET-OMat, first guess at the structure, which DFT may not use (40 atoms): 12 s on 4 vCPUs (Intel Xeon).", "RPBE single point, 3 runs (40 atoms): from 27 s (56 k-points) to 1.7 min (20 k-points, spin-polarised) on 16 vCPUs (AMD EPYC), summing to 3.6 min.", "RPBE relaxation, 4 runs (40 atoms): from 30 s (10 k-points, 2 steps) to 11 min (20 k-points, 22 steps) on 16 vCPUs, summing to 14 min.", "RPBE single point with band energies, 2 runs (40 atoms, 20 k-points): 28 s (bands at 12 k-points) and 78 s (bands at 44 k-points) on 16 vCPUs (AMD EPYC).", "Together these used 5.3 vCPU-hours."]}}